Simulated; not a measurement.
{"formula": "C20H12N2O4Pb", "space_group": "P-1", "property": "band gap", "method": {"name": "HSE06, without phonons or spin–orbit coupling, but for the values that name the coupling", "program": "dft", "known_error": "In our tests on 150 semiconductors to which it gave 1 to 4 eV, HSE06 missed the measured gap by 0.3 eV on average, and was up to about 1 eV too narrow in ionic ones."}, "notes": ["The change that spin–orbit coupling makes to the gap is from HSE06 made self-consistent with it.", "Coordinates of k are in the reciprocal axes of the conventional cell."], "structure": {"cell": {"a": 7.437, "b": 9.813, "c": 13.014, "alpha": 67.5, "beta": 82.45, "gamma": 71.07}, "sites": [["N", "2i", 0.0514, 0.2488, 0.201], ["N", "2i", 0.1966, 0.854, 0.8683], ["H", "2i", 0.0713, 0.2875, 0.7844], ["H", "2i", 0.0621, 0.4755, 0.5714], ["H", "2i", 0.1461, 0.2409, 0.5224], ["H", "2i", 0.1602, 0.2873, 0.3202], ["H", "2i", 0.1926, 0.8261, 0.174], ["H", "2i", 0.2903, 0.3856, 0.8465], ["H", "2i", 0.4121, 0.9524, 0.8389], ["H", "2i", 0.4249, 0.9305, 0.0363], ["H", "2i", 0.4006, 0.4373, -0.008], ["H", "2i", 0.3886, 0.4123, 0.1933], ["H", "2i", 0.3666, 0.6359, 0.3313], ["H", "2i", 0.4836, 0.0694, 0.5452], ["Pb", "2i", 0.1588, 0.8879, 0.6551], ["C", "2i", 0.0682, 0.2826, 0.8693], ["C", "2i", 0.0733, 0.7928, 0.9427], ["C", "2i", 0.0557, 0.2614, 0.0936], ["C", "2i", 0.0666, 0.7802, 0.0551], ["C", "2i", 0.1887, 0.3354, 0.9032], ["C", "2i", 0.1835, 0.3278, 0.0152], ["C", "2i", 0.1689, 0.3013, 0.2333], ["C", "2i", 0.1964, 0.8317, 0.0887], ["C", "2i", 0.2061, 0.3988, 0.5804], ["C", "2i", 0.2223, 0.8992, 0.3749], ["C", "2i", 0.2543, 0.2673, 0.5536], ["C", "2i", 0.2873, 0.5807, 0.6448], ["C", "2i", 0.3162, 0.9027, 0.9019], ["C", "2i", 0.3224, 0.8918, 0.012], ["C", "2i", 0.3036, 0.3847, 0.0518], ["C", "2i", 0.2969, 0.3718, 0.1611], ["C", "2i", 0.3422, 0.4348, 0.6211], ["C", "2i", 0.422, 0.795, 0.3908], ["C", "2i", 0.4412, 0.1719, 0.5666], ["C", "2i", 0.4727, 0.6638, 0.3626], ["O", "2i", 0.1397, 0.6864, 0.5965], ["O", "2i", 0.1136, 0.8871, 0.3149], ["O", "2i", 0.1697, 0.9997, 0.4211], ["O", "2i", 0.3857, 0.5935, 0.7101]], "relaxed_in": "r²SCAN+rVV10", "starting_structure": "a measured one from the Crystallography Open Database"}, "values": {"band_gap_eV": 3.41, "gap_type": "direct", "valence_top_at": "zone-boundary point k = (0, 0.5, 0.5)", "conduction_bottom_at": "zone-boundary point k = (0, 0.5, 0.5)", "least_direct_gap_eV": 3.41, "band_gap_with_spin_orbit_eV": 3.39, "least_direct_gap_with_spin_orbit_eV": 3.39}, "ground_state": {"method": "r²SCAN+rVV10", "program": "dft", "energy_above_hull_meV_per_atom": 181, "band_gap_eV": 2.47, "band_gap_with_spin_orbit_eV": 2.45, "magnetic_order": "none"}, "run_times": {"this_property": ["HSE06 single point with band energies (78 atoms, 12 k-points, bands at 6 k-points): 35 s on 32 vCPUs (AMD EPYC).", "HSE06 single point (78 atoms, 8 k-points): 27 s on 32 vCPUs (AMD EPYC).", "HSE06+SOC single point (78 atoms, 8 k-points): 2.5 min on 32 vCPUs (AMD EPYC).", "Together these used 1.9 vCPU-hours."]}}